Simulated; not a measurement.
{"material": "amorphous SiO₂/largely crystalline HfO₂ with an oxide layer of 75% Ce and 25% Al", "family": "dipole layers between amorphous silica and largely crystalline hafnia", "design": {"dopant": "Al", "codopant": "Ce", "share": 75}, "added_cations_1e14_per_cm2": {"Al": 1.81, "Ce": 5.44}, "method": "Learned potentials made this structure. NEP89 quenched the two films, and PET-MAD relaxed them, and then, with every mass set to 25 u, melted the middle of the stack at 5000 K, held it at 3200 K for 4.5 ps, cooled it to 1400 K in 9 ps and then to 100 K, and relaxed it. r²SCAN at 500 eV (PAW, Γ point, dipole correction) then relaxed it for up to 12 steps, towards 0.12 eV/Å. Atoms tagged 0 stayed where the potentials put them, and those tagged 2 moved as one body. The undoped stacks' and crystalline oxides' values were calculated beforehand in the DFT code, with the same PAW files. A threshold shift is the vacuum step of a blank, which is the same stack with a layer of HfO₂, less this stack's.", "check_against_measurements": "This method missed its check: for six elements, differences between mean shifts were 0.32 V off, where 0.25 was allowed and predicting no change gives 0.44. That supports a large change's direction, and not its size. The other quantities are unchecked. Measured with Al alone, in other stacks: +40 mV for each 10¹⁴/cm² (Suarez-Segovia et al., IEEE Electron Device Letters), and +0.12 V for 0.56 nm of its oxide (Zheng et al., IEEE Transactions on Electron Devices, 2022). No measured shift was compared for Ce.", "limits": "There is no silicon channel, gate metal or fixed charge, and the layer was put at the interface by hand. The potentials have no explicit long-range electrostatics. PET-MAD's energies favour large dipoles more than r²SCAN's do, so it probably exaggerates differences between layers. The slab's free faces can set its gap. The melt's height is fixed by an assumed volume for each oxide, which the added thickness mostly repeats.", "note": "This is one small glass. Its step scatters from glass to glass by 0.6 to 1.2 V, depending on the layer, so only the mean of many is a prediction. A state's shares are as the DFT code divides it among the atoms, and another division would give other shares.", "zero_of_the_shifts": "The blank only adds HfO₂ to HfO₂, which should shift nothing, yet its vacuum step lies 0.26 ± 0.05 V from that of the stack with no layer, for an unknown cause. So the zero of these shifts is unsure by about that much, and those from the blank were mostly more negative than the measured ones.", "threshold_shift_of_all_cells_V": {"mean": -0.369, "standard_error": 0.062, "cells": 121, "mean_from_the_stack_with_no_layer": -0.102}, "r2SCAN": {"vacuum_step_hafnia_less_silica_eV": -1.627, "slab_gap_eV": 1.671, "highest_filled_state_shares": {"O": 0.81, "Si": 0.01, "Hf": 0.01, "Ce": 0.17, "Al": 0.0}, "lowest_empty_state_shares": {"O": 0.04, "Si": 0.0, "Hf": 0.0, "Ce": 0.95, "Al": 0.0}, "threshold_shift_V": 0.893, "largest_force_left_eV_per_angstrom": 0.943, "dopants": {"Al": {"effective_coordination_number": 4.41, "oxygen_bond_angstrom": 1.784, "share_of_its_oxygens_on_Si": 0.57, "share_of_its_oxygens_on_Hf": 0.43}, "Ce": {"effective_coordination_number": 5.38, "oxygen_bond_angstrom": 2.258, "share_of_its_oxygens_on_Si": 0.36, "share_of_its_oxygens_on_Hf": 0.6}}, "Si_O_Si_bridges": 40, "oxygens_on_one_Si": 16, "O_O_bonds": 0}, "structure_from_the_learned_potentials": {"cell_angstrom": [10.5, 10.5, 29.0], "elements": "O O Si O O O O O O O Si O O O Si Si O O Si Si O O Si Si O O Si O Si Si O Si Si Si Si Si O Si Si O Si O Si O O O O O Si O O O O O O Si O O O O O O O Si O O Si O O O O O O Hf Hf Hf O O O Hf O O O O O Hf O O O Hf Hf Hf O O O Hf O O O O O Hf O O O O O O O Hf O O O O Hf O Hf O O Hf Hf O O O Hf O O O O O Hf O Hf Hf Hf Hf O Hf O O O Hf O Hf O Ce O O O O Ce O O Ce O O Al Al Ce O O Ce O O O O Ce", "tags": "10100010110100101111011010000011100011111111101011110000100000100001011122112221211122111112122221211212212122121111121221112222222111121112222111111111111111111111111", "positions_angstrom": [[8.659, 8.849, 10.013], [10.096, 2.97, 6.046], [2.431, 0.044, 11.031], [10.276, 7.886, 8.169], [8.275, 9.634, 7.525], [0.673, 5.413, 7.287], [7.11, 4.546, 11.111], [6.567, 9.819, 5.38], [1.161, 6.276, 9.726], [1.931, 1.389, 11.83], [7.968, 6.648, 6.394], [8.587, 6.329, 10.356], [10.433, 0.871, 7.59], [6.603, 4.826, 8.387], [8.765, 7.748, 11.229], [10.237, 1.318, 6.035], [4.486, 0.52, 16.632], [8.082, 2.647, 12.418], [7.729, 1.609, 11.202], [7.127, 5.576, 9.843], [8.426, 7.992, 5.539], [3.861, 0.497, 10.343], [6.018, 6.706, 15.619], [3.906, 7.888, 7.945], [6.082, 6.77, 9.984], [9.047, 0.356, 5.411], [1.273, 0.52, 8.421], [5.052, 3.951, 6.565], [8.095, 9.594, 5.912], [8.754, 8.41, 8.477], [7.198, 4.52, 13.936], [5.103, 7.905, 10.543], [4.677, 1.907, 10.152], [2.573, 0.771, 5.881], [4.541, 2.48, 7.016], [5.128, 10.182, 6.046], [2.459, 9.397, 12.187], [3.004, 2.407, 12.531], [6.611, 9.439, 12.247], [5.943, 9.264, 10.786], [7.941, 4.272, 12.526], [4.444, 7.342, 11.86], [3.008, 5.016, 13.861], [4.049, 2.851, 11.328], [2.18, 3.754, 13.076], [2.347, 10.496, 7.317], [6.304, 1.779, 10.4], [4.578, 6.407, 7.796], [10.252, 2.714, 9.659], [0.158, 3.728, 10.841], [7.656, 8.16, 12.35], [9.018, 1.719, 10.182], [7.896, 7.128, 7.964], [5.435, 1.147, 6.728], [3.135, 2.264, 6.22], [9.962, 4.317, 7.008], [7.562, 0.266, 12.151], [4.354, 2.448, 8.622], [2.32, 7.533, 7.706], [6.473, 6.124, 6.037], [8.878, 5.3, 6.284], [1.109, 0.936, 5.2], [4.01, 8.354, 9.455], [0.96, 6.769, 8.181], [9.624, 3.639, 8.455], [4.681, 8.892, 6.931], [5.628, 5.337, 7.188], [1.175, 2.01, 9.193], [3.78, 10.468, 5.122], [5.466, 9.444, 13.382], [3.707, 1.616, 13.745], [1.46, 10.092, 9.756], [5.722, 5.706, 21.868], [6.977, 2.204, 23.449], [7.861, 5.843, 19.397], [2.717, 10.293, 17.474], [8.445, 5.708, 22.054], [5.723, 2.205, 21.867], [5.685, 0.456, 23.824], [3.756, 8.251, 13.444], [5.683, 7.461, 23.823], [5.723, 9.507, 18.863], [0.311, 2.449, 18.8], [8.131, 1.805, 17.538], [0.43, 3.957, 23.816], [9.561, 7.457, 22.342], [7.226, 0.799, 19.777], [6.12, 7.67, 16.939], [1.718, 1.128, 16.296], [6.257, 0.788, 17.886], [0.016, 8.914, 19.443], [6.979, 9.203, 23.449], [0.919, 9.271, 17.732], [3.197, 2.207, 22.063], [5.725, 9.202, 21.866], [9.56, 3.957, 22.341], [0.431, 0.456, 23.816], [5.922, 5.128, 16.09], [8.447, 9.206, 22.055], [5.51, 2.55, 18.425], [6.328, 2.116, 14.885], [4.309, 7.459, 22.354], [8.507, 6.396, 17.617], [8.126, 7.455, 23.872], [2.872, 3.957, 23.876], [9.2, 7.548, 20.285], [5.684, 3.959, 23.824], [8.678, 4.001, 19.992], [8.124, 3.957, 23.868], [1.722, 9.206, 23.449], [1.103, 7.126, 19.218], [0.43, 7.456, 23.816], [3.432, 8.384, 17.557], [4.527, 4.606, 13.644], [8.865, 2.059, 19.333], [2.964, 4.028, 20.405], [2.028, 2.364, 19.738], [0.473, 5.701, 21.86], [5.981, 5.414, 18.735], [1.723, 5.704, 23.448], [6.978, 5.707, 23.449], [6.664, 7.441, 19.928], [3.854, 7.367, 20.318], [2.73, 0.56, 19.329], [9.56, 0.458, 22.343], [3.195, 9.209, 22.063], [2.871, 0.457, 23.878], [3.196, 5.708, 22.062], [0.47, 2.205, 21.861], [8.126, 0.455, 23.871], [4.311, 0.458, 22.355], [9.717, 0.261, 20.227], [2.484, 5.973, 19.998], [7.41, 9.283, 20.069], [8.108, 8.484, 16.583], [4.311, 3.959, 22.352], [10.411, 7.116, 15.377], [4.665, 4.103, 17.677], [9.349, 9.535, 15.452], [0.472, 9.202, 21.861], [8.443, 2.206, 22.055], [1.724, 2.206, 23.448], [2.869, 7.457, 23.877], [5.005, 7.465, 18.624], [10.187, 7.73, 12.004], [0.665, 5.576, 11.631], [2.778, 3.161, 18.049], [0.449, 5.094, 16.993], [10.058, 0.61, 13.723], [8.668, 9.129, 18.439], [8.472, 1.194, 15.044], [3.45, 5.848, 18.212], [2.403, 6.347, 13.12], [0.352, 9.191, 13.906], [2.454, 5.107, 15.404], [2.197, 8.656, 14.903], [4.63, 1.574, 15.218], [5.714, 3.901, 14.722], [9.152, 5.355, 15.557], [4.345, 3.2, 15.887], [4.707, 7.129, 14.821], [1.308, 3.152, 16.39], [9.675, 3.207, 15.471], [9.336, 5.071, 12.844], [7.107, 10.214, 16.315], [7.539, 7.049, 15.093], [1.727, 6.996, 16.692]]}, "structure_after_r2SCAN": {"cell_angstrom": [10.5, 10.5, 29.0], "elements": "O O Si O O O O O O O Si O O O Si Si O O Si Si O O Si Si O O Si O Si Si O Si Si Si Si Si O Si Si O Si O Si O O O O O Si O O O O O O Si O O O O O O O Si O O Si O O O O O O Hf Hf Hf O O O Hf O O O O O Hf O O O Hf Hf Hf O O O Hf O O O O O Hf O O O O O O O Hf O O O O Hf O Hf O O Hf Hf O O O Hf O O O O O Hf O Hf Hf Hf Hf O Hf O O O Hf O Hf O Ce O O O O Ce O O Ce O O Al Al Ce O O Ce O O O O Ce", "tags": "10100010110100101111011010000011100011111111101011110000100000100001011122112221211122111112122221211212212122121111121221112222222111121112222111111111111111111111111", "positions_angstrom": [[8.623, 8.864, 10.008], [10.096, 2.97, 6.046], [2.436, -0.053, 10.892], [10.276, 7.886, 8.169], [8.275, 9.634, 7.525], [0.673, 5.413, 7.287], [7.07, 4.551, 11.071], [6.567, 9.819, 5.38], [1.154, 6.262, 9.714], [1.777, 1.249, 11.668], [7.968, 6.648, 6.394], [8.593, 6.336, 10.372], [10.433, 0.871, 7.59], [6.603, 4.826, 8.387], [8.76, 7.778, 11.234], [10.237, 1.318, 6.035], [4.291, 0.217, 16.198], [8.062, 2.612, 12.321], [7.719, 1.55, 11.142], [7.134, 5.598, 9.818], [8.426, 7.992, 5.539], [3.847, 0.443, 10.255], [5.9, 6.509, 15.472], [3.906, 7.888, 7.945], [6.106, 6.802, 9.942], [9.047, 0.356, 5.411], [1.273, 0.52, 8.421], [5.052, 3.951, 6.565], [8.095, 9.594, 5.912], [8.754, 8.41, 8.477], [7.076, 4.331, 13.856], [5.106, 7.894, 10.517], [4.658, 1.857, 10.107], [2.573, 0.771, 5.881], [4.541, 2.48, 7.016], [5.128, 10.182, 6.046], [2.484, 9.341, 12.074], [2.811, 2.327, 12.345], [6.572, 9.414, 12.223], [5.907, 9.278, 10.764], [7.882, 4.223, 12.465], [4.457, 7.28, 11.82], [2.915, 4.929, 13.665], [3.92, 2.781, 11.235], [2.025, 3.669, 12.922], [2.347, 10.496, 7.317], [6.267, 1.727, 10.399], [4.578, 6.407, 7.796], [10.226, 2.693, 9.652], [0.062, 3.707, 10.85], [7.596, 8.138, 12.313], [8.99, 1.654, 10.11], [7.896, 7.128, 7.964], [5.435, 1.147, 6.728], [3.135, 2.264, 6.22], [9.962, 4.317, 7.008], [7.543, 0.241, 12.16], [4.354, 2.448, 8.622], [2.32, 7.533, 7.706], [6.473, 6.124, 6.037], [8.878, 5.3, 6.284], [1.109, 0.936, 5.2], [3.993, 8.343, 9.457], [0.96, 6.769, 8.181], [9.624, 3.639, 8.455], [4.681, 8.892, 6.931], [5.628, 5.337, 7.188], [1.166, 1.996, 9.202], [3.78, 10.468, 5.122], [5.398, 9.425, 13.337], [3.387, 1.432, 13.551], [1.428, 10.0, 9.679], [5.456, 5.342, 21.439], [6.71, 1.84, 23.02], [7.442, 5.358, 19.299], [2.473, 9.933, 16.869], [8.179, 5.344, 21.626], [5.456, 1.84, 21.438], [5.418, 0.091, 23.395], [3.72, 8.167, 13.385], [5.417, 7.097, 23.395], [5.491, 9.203, 18.495], [0.054, 2.056, 18.383], [7.8, 1.681, 17.197], [0.164, 3.592, 23.387], [9.295, 7.092, 21.913], [7.046, 0.43, 19.345], [6.171, 7.401, 16.795], [1.41, 0.7, 15.574], [6.021, 0.482, 17.523], [-0.22, 8.575, 19.009], [6.713, 8.839, 23.02], [0.699, 8.972, 17.312], [2.931, 1.843, 21.634], [5.459, 8.837, 21.437], [9.293, 3.592, 21.912], [0.164, 0.092, 23.388], [5.716, 4.927, 15.891], [8.18, 8.841, 21.626], [5.14, 2.162, 18.105], [6.088, 1.952, 14.441], [4.043, 7.095, 21.925], [8.183, 5.412, 17.523], [7.86, 7.09, 23.443], [2.605, 3.592, 23.447], [8.955, 7.221, 19.867], [5.417, 3.594, 23.395], [8.474, 3.585, 19.778], [7.858, 3.592, 23.439], [1.456, 8.841, 23.02], [0.877, 6.788, 18.757], [0.163, 7.092, 23.388], [3.228, 8.092, 17.236], [4.413, 4.504, 13.379], [8.638, 1.729, 18.961], [2.833, 3.66, 19.872], [1.789, 1.975, 19.267], [0.207, 5.336, 21.431], [5.608, 5.012, 18.553], [1.457, 5.34, 23.019], [6.712, 5.342, 23.02], [6.396, 7.115, 19.613], [3.572, 7.025, 19.916], [2.467, 0.234, 18.748], [9.294, 0.093, 21.914], [2.928, 8.845, 21.634], [2.604, 0.093, 23.45], [2.929, 5.344, 21.633], [0.203, 1.84, 21.432], [7.86, 0.091, 23.442], [4.045, 0.093, 21.926], [9.473, -0.129, 19.798], [2.232, 5.608, 19.592], [7.235, 8.9, 19.602], [8.194, 8.378, 15.951], [4.045, 3.594, 21.923], [9.783, 7.109, 15.83], [4.371, 3.793, 17.412], [9.268, 9.639, 14.841], [0.206, 8.837, 21.432], [8.177, 1.841, 21.626], [1.458, 1.842, 23.019], [2.603, 7.092, 23.448], [4.777, 7.199, 18.273], [10.181, 7.784, 11.978], [0.506, 5.645, 11.594], [2.45, 2.802, 17.527], [0.328, 4.795, 16.571], [10.092, 1.135, 13.454], [8.482, 8.726, 17.943], [8.192, 1.17, 14.742], [3.158, 5.548, 17.818], [2.324, 6.31, 13.035], [0.684, 10.035, 13.729], [2.379, 4.904, 15.194], [2.188, 8.717, 14.823], [4.473, 1.349, 14.878], [5.52, 3.746, 14.491], [8.809, 5.057, 15.577], [4.198, 2.962, 15.572], [4.563, 6.991, 14.752], [1.129, 2.877, 15.828], [9.46, 2.932, 15.315], [9.228, 5.046, 12.874], [7.02, 10.098, 15.886], [7.359, 6.836, 14.805], [1.463, 6.73, 16.437]]}, "run_times": ["melt and quench of 2 cells with the learned potential PET-MAD, 64 runs (167 atoms): 2,063 to 5,557 s each on 4 vCPUs (AMD EPYC, Intel Xeon).", "r²SCAN relaxation, 128 runs (167 atoms): 404 to 10,695 s each on 16 vCPUs (AMD EPYC, Intel Xeon).", "HSE06 single point, 3 runs (167 atoms): 471 to 1,102 s each on 16 vCPUs (AMD EPYC, Intel Xeon)."]}